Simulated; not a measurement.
{"material": "amorphous SiO₂/largely crystalline HfO₂ with an oxide layer of Dy, at 10.9×10¹⁴ cations/cm²", "family": "thinner and thicker dipole layers between amorphous silica and largely crystalline hafnia", "design": {"dopant": "Dy", "codopant": null, "share": 50, "cations": 12}, "added_cations_1e14_per_cm2": {"Dy": 10.88}, "method": "Learned potentials made this structure. NEP89 quenched the two films, and PET-MAD relaxed them, and then, with every mass set to 25 u, melted the middle of the stack at 5000 K, held it at 3200 K for 4.5 ps, cooled it to 1400 K in 9 ps and then to 100 K, and relaxed it. r²SCAN in our DFT code at 500 eV (PAW, Γ point, dipole correction) then relaxed it for up to 12 steps, towards 0.12 eV/Å. Atoms tagged 0 stayed where the potentials put them, and those tagged 2 moved as one body. The undoped stacks' and crystalline oxides' values were calculated beforehand in our DFT code, with the same PAW files. A threshold shift is the vacuum step of a blank, which is the same stack with a layer of HfO₂, less this stack's. The learned potential is poor for open 4f shells, so it melted Y in place of Dy, and only the DFT relaxation tells the two apart. There Dy is trivalent, with its 4f electrons held in the core, so their levels are left out of the gap. The blank's layer has as many cations as this one. What HSE06 adds to the blank is taken from a blank with eight. No cell was tested for whether bonds still join the silica to the hafnia.", "check_against_measurements": "At this dose the method failed its check. With La, Al and Y, mean shifts from the blank were 0.37 V off, where predicting no shift gives 0.29, though the three came out in the measured order. From the stack with no layer, which wasn't the check's zero, they were 0.20 V off. The measured values were interpolated or scaled from other doses, and the other elements and quantities are unchecked at this one. Measured with Dy alone, in other stacks: about −0.25 V from a 1 nm cap, of which an unknown share reached the interface (Van Elshocht et al., Journal of Vacuum Science and Technology B 27, 209, 2009).", "limits": "There is no silicon channel, gate metal or fixed charge, and the layer was put at the interface by hand. The potentials have no explicit long-range electrostatics. PET-MAD's energies favour large dipoles more than r²SCAN's do, so it probably exaggerates differences between layers. The slab's free faces can set its gap. The melt's height is fixed by an assumed volume for each oxide, which the added thickness mostly repeats.", "note": "This is one small glass. Its step scatters from glass to glass by 0.6 to 1.2 V, depending on the layer, so only the mean of many is a prediction. A state's shares are as our DFT code divides it among the atoms, and another division would give other shares.", "caution": "Some of these results are doubtful; see the notes after them.", "zero_of_the_shifts": "The blank only adds HfO₂ to HfO₂, which should shift nothing, yet its vacuum step lies 0.41 ± 0.05 V from that of the stack with no layer, for an unknown cause. So the zero of these shifts is unsure by about that much, and those from the blank were mostly more negative than the measured ones.", "threshold_shift_of_all_cells_V": {"mean": -0.648, "standard_error": 0.07, "cells": 127, "mean_from_the_stack_with_no_layer": -0.243}, "r2SCAN": {"vacuum_step_hafnia_less_silica_eV": -0.289, "slab_gap_eV": 4.037, "highest_filled_state_shares": {"O": 0.95, "Si": 0.0, "Hf": 0.05, "Dy": 0.0}, "lowest_empty_state_shares": {"O": 0.62, "Si": 0.13, "Hf": 0.04, "Dy": 0.21}, "threshold_shift_V": -1.182, "largest_force_left_eV_per_angstrom": 0.844, "dopants": {"Dy": {"effective_coordination_number": 5.42, "oxygen_bond_angstrom": 2.26, "share_of_its_oxygens_on_Si": 0.33, "share_of_its_oxygens_on_Hf": 0.53}}, "Si_O_Si_bridges": 43, "oxygens_on_one_Si": 10, "O_O_bonds": 0}, "structure_from_the_learned_potentials": {"cell_angstrom": [10.5, 10.5, 30.0], "elements": "O O O O O Si Si O Si Si Si O Si Si O O O Si O Si Si O O Si Si Si O O O O O Si O O O O O O O O Si O O O Si O O O O O O O O Si O O O Si Si O Si Si Si O Si O Si O O O O O Hf O O O Hf O Hf O O O O O O O Hf O O O Hf Hf O O O O Hf O O O O O O Hf Hf O Hf O Hf O O Hf O O Hf Hf O O Hf O Hf O Hf O Hf O Hf O O Hf O Hf O O Hf O O O O O O O Hf Hf Dy Dy Dy O Dy O O Dy Dy O O O O O O O O Dy Dy O O Dy O O O O O Dy Dy Dy", "tags": "101011000000111100101101001100010011001110100001010111001011010010110110211222221212112212212221212111111112222111222112211211122212121221211211111111111111111111111111111111", "positions_angstrom": [[10.384, 7.243, 10.637], [6.463, 9.793, 5.061], [8.869, 5.51, 12.453], [7.145, 3.904, 5.441], [5.65, 8.04, 11.87], [9.331, 0.778, 8.829], [5.062, 9.721, 5.899], [4.737, 3.018, 5.985], [2.286, 0.317, 5.978], [1.471, 7.931, 7.247], [6.609, 5.971, 8.334], [3.157, 4.156, 7.715], [2.183, 4.99, 11.83], [9.14, 6.28, 11.052], [1.285, 8.219, 8.808], [1.9, 0.987, 12.473], [5.326, 6.929, 7.959], [5.747, 4.28, 6.176], [9.641, 7.991, 19.143], [3.699, 2.698, 7.174], [0.417, 8.675, 10.07], [5.171, 2.218, 10.939], [3.79, 0.089, 5.342], [6.052, 2.211, 12.328], [8.681, 3.822, 6.009], [6.807, 9.943, 8.328], [9.909, 9.979, 9.662], [3.476, 9.288, 12.588], [4.597, 8.189, 5.789], [6.177, 4.528, 7.727], [0.676, 4.201, 8.353], [3.964, 1.834, 9.919], [8.748, 3.639, 7.629], [8.982, 10.395, 5.121], [1.17, 3.695, 12.173], [6.538, 6.232, 9.931], [1.889, 9.407, 6.69], [8.011, 6.479, 7.613], [9.702, 2.242, 9.637], [7.694, 0.724, 8.833], [2.178, 4.136, 9.042], [4.516, 2.015, 8.393], [8.837, 2.6, 17.367], [9.978, 0.842, 7.338], [9.97, 1.032, 5.722], [5.452, 10.163, 7.438], [8.366, 7.775, 5.298], [2.597, 2.76, 9.856], [2.732, 6.909, 6.995], [1.355, 9.33, 11.177], [0.962, 0.732, 5.114], [3.654, 4.448, 12.351], [3.443, 0.358, 10.396], [2.575, 10.26, 11.659], [9.45, 2.54, 5.362], [2.49, 1.681, 6.852], [5.471, 9.595, 14.211], [7.912, 9.303, 5.64], [6.624, 7.737, 10.632], [6.506, 8.971, 9.584], [9.066, 6.73, 6.353], [4.787, 8.535, 13.171], [4.341, 6.862, 6.65], [4.889, 5.607, 5.745], [8.109, 4.334, 13.32], [9.337, 5.275, 5.671], [9.697, 3.818, 8.931], [7.195, 1.1, 12.47], [0.046, 7.358, 6.683], [2.251, 5.267, 10.187], [9.178, 4.979, 9.964], [7.828, 9.237, 7.273], [9.682, 9.563, 23.399], [1.329, 1.209, 19.87], [4.127, 2.4, 21.275], [0.295, 0.813, 23.12], [7.014, 7.812, 24.49], [5.862, 2.562, 24.93], [4.423, 2.561, 23.41], [3.054, 9.554, 24.872], [7.029, 9.218, 17.74], [0.61, 6.063, 24.936], [4.525, 7.884, 19.125], [5.863, 6.066, 24.93], [4.392, 9.579, 17.114], [4.297, 6.206, 21.16], [7.014, 4.313, 24.496], [3.053, 6.057, 24.884], [7.043, 6.335, 20.496], [0.296, 4.311, 23.123], [9.68, 2.563, 23.402], [3.178, 7.81, 20.76], [3.017, 0.811, 22.925], [5.543, 4.311, 23.114], [3.054, 2.553, 24.888], [9.162, 5.852, 17.166], [9.681, 6.063, 23.398], [4.306, 9.565, 21.14], [0.611, 2.56, 24.939], [7.017, 9.469, 20.514], [9.388, 2.55, 21.099], [3.625, 6.641, 16.655], [7.626, 8.196, 15.155], [8.077, 0.758, 17.376], [8.207, 4.396, 20.787], [1.27, 9.787, 17.792], [0.352, 9.76, 19.582], [5.544, 7.809, 23.104], [4.425, 6.059, 23.409], [3.02, 7.799, 22.924], [8.301, 2.566, 24.868], [8.384, 7.835, 20.806], [4.251, 0.909, 19.191], [1.806, 9.411, 20.886], [1.762, 7.808, 24.509], [1.761, 4.308, 24.515], [8.27, 4.313, 22.911], [6.281, 6.276, 17.481], [5.466, 5.933, 19.337], [8.27, 0.817, 22.91], [7.011, 0.813, 24.493], [9.401, 6.128, 21.361], [2.993, 0.731, 20.823], [8.302, 9.563, 24.86], [5.399, 2.636, 19.748], [6.835, 4.164, 19.184], [5.527, 9.74, 19.059], [3.018, 4.3, 22.931], [0.612, 9.56, 24.937], [4.427, 9.559, 23.402], [2.571, 1.558, 15.42], [1.763, 0.809, 24.511], [1.899, 7.247, 19.208], [0.298, 7.813, 23.115], [8.04, 0.854, 20.803], [5.863, 9.563, 24.923], [8.302, 6.066, 24.862], [9.486, 9.633, 21.287], [8.272, 7.81, 22.908], [6.865, 2.532, 21.131], [6.724, 1.117, 18.975], [5.541, 0.813, 23.108], [0.307, 5.97, 18.36], [2.596, 8.274, 17.376], [7.874, 10.205, 14.205], [5.637, 7.965, 16.114], [4.75, 1.052, 15.609], [0.915, 7.07, 16.725], [8.844, 7.99, 16.873], [2.925, 4.614, 14.886], [9.377, 10.129, 16.329], [5.108, 4.671, 14.099], [2.665, 2.766, 13.554], [2.259, 8.842, 15.393], [4.918, 2.219, 13.562], [4.343, 4.26, 19.0], [1.724, 6.292, 12.636], [5.17, 3.44, 16.128], [6.932, 0.947, 15.76], [8.115, 7.569, 11.189], [7.352, 4.902, 14.652], [7.531, 4.435, 16.93], [2.233, 6.74, 14.65], [9.626, 4.597, 19.42], [9.313, 0.6, 19.148], [3.335, 4.41, 17.019], [4.515, 7.161, 14.059], [1.327, 4.283, 18.006], [9.134, 3.146, 13.547], [9.98, 0.333, 13.724], [6.729, 3.751, 12.499], [10.161, 1.862, 12.235], [10.465, 2.686, 18.983], [0.948, 0.029, 15.446]]}, "structure_after_r2SCAN": {"cell_angstrom": [10.5, 10.5, 30.0], "elements": "O O O O O Si Si O Si Si Si O Si Si O O O Si O Si Si O O Si Si Si O O O O O Si O O O O O O O O Si O O O Si O O O O O O O O Si O O O Si Si O Si Si Si O Si O Si O O O O O Hf O O O Hf O Hf O O O O O O O Hf O O O Hf Hf O O O O Hf O O O O O O Hf Hf O Hf O Hf O O Hf O O Hf Hf O O Hf O Hf O Hf O Hf O Hf O O Hf O Hf O O Hf O O O O O O O Hf Hf Dy Dy Dy O Dy O O Dy Dy O O O O O O O O Dy Dy O O Dy O O O O O Dy Dy Dy", "tags": "101011000000111100101101001100010011001110100001010111001011010010110110211222221212112212212221212111111112222111222112211211122212121221211211111111111111111111111111111111", "positions_angstrom": [[10.519, 7.321, 10.666], [6.463, 9.793, 5.061], [8.988, 5.663, 12.414], [7.145, 3.904, 5.441], [5.76, 8.013, 11.79], [9.319, 0.789, 8.821], [5.062, 9.721, 5.899], [4.737, 3.018, 5.985], [2.286, 0.317, 5.978], [1.471, 7.931, 7.247], [6.609, 5.971, 8.334], [3.157, 4.156, 7.715], [2.332, 5.176, 11.733], [9.261, 6.356, 10.991], [1.322, 8.268, 8.8], [2.173, 1.105, 12.501], [5.326, 6.929, 7.959], [5.747, 4.28, 6.176], [9.97, 8.484, 18.823], [3.699, 2.698, 7.174], [0.475, 8.758, 10.064], [5.099, 2.459, 10.931], [3.79, 0.089, 5.342], [6.09, 2.459, 12.248], [8.681, 3.822, 6.009], [6.807, 9.943, 8.328], [9.899, 9.986, 9.623], [3.544, 9.232, 12.436], [4.597, 8.189, 5.789], [6.177, 4.528, 7.727], [0.676, 4.201, 8.353], [3.967, 1.912, 9.914], [8.748, 3.639, 7.629], [8.982, 10.395, 5.121], [1.347, 3.858, 12.094], [6.536, 6.197, 9.922], [1.889, 9.407, 6.69], [8.011, 6.479, 7.613], [9.714, 2.259, 9.613], [7.685, 0.74, 8.808], [2.181, 4.164, 9.023], [4.516, 2.015, 8.393], [9.226, 3.081, 16.983], [9.978, 0.842, 7.338], [9.97, 1.032, 5.722], [5.452, 10.163, 7.438], [8.366, 7.775, 5.298], [2.551, 2.769, 9.829], [2.732, 6.909, 6.995], [1.376, 9.557, 11.11], [0.962, 0.732, 5.114], [3.807, 4.712, 12.272], [3.553, 0.406, 10.36], [2.691, 10.34, 11.63], [9.45, 2.54, 5.362], [2.49, 1.681, 6.852], [5.64, 9.779, 13.93], [7.912, 9.303, 5.64], [6.682, 7.717, 10.548], [6.483, 8.963, 9.539], [9.066, 6.73, 6.353], [4.934, 8.653, 13.03], [4.341, 6.862, 6.65], [4.889, 5.607, 5.745], [8.239, 4.434, 13.209], [9.337, 5.275, 5.671], [9.701, 3.835, 8.918], [7.181, 1.309, 12.261], [0.046, 7.358, 6.683], [2.341, 5.351, 10.08], [9.242, 5.025, 9.939], [7.828, 9.237, 7.273], [10.073, 10.146, 23.022], [1.664, 1.699, 19.438], [4.485, 2.951, 20.89], [0.686, 1.396, 22.743], [7.405, 8.395, 24.113], [6.253, 3.145, 24.552], [4.814, 3.144, 23.033], [3.445, 10.137, 24.495], [7.275, 9.819, 17.453], [1.001, 6.646, 24.558], [4.831, 8.46, 18.823], [6.254, 6.649, 24.552], [4.65, 10.03, 16.856], [4.704, 6.801, 20.815], [7.405, 4.896, 24.118], [3.444, 6.64, 24.506], [7.371, 6.876, 20.178], [0.687, 4.894, 22.746], [10.07, 3.146, 23.025], [3.536, 8.372, 20.455], [3.408, 1.394, 22.548], [5.934, 4.894, 22.737], [3.445, 3.136, 24.511], [9.817, 6.503, 16.654], [10.072, 6.646, 23.021], [4.67, 10.185, 20.761], [1.002, 3.143, 24.562], [7.365, 10.036, 20.188], [9.747, 3.154, 20.729], [4.308, 7.006, 16.676], [7.88, 8.584, 14.866], [8.352, 1.289, 17.024], [8.461, 4.966, 20.433], [1.547, 10.051, 17.459], [0.692, 10.298, 19.244], [5.935, 8.392, 22.727], [4.816, 6.642, 23.032], [3.411, 8.382, 22.547], [8.692, 3.149, 24.49], [8.716, 8.374, 20.467], [4.542, 1.506, 18.748], [2.176, 9.988, 20.531], [2.153, 8.391, 24.132], [2.152, 4.891, 24.138], [8.661, 4.896, 22.534], [7.029, 7.024, 17.292], [5.801, 6.531, 18.942], [8.661, 1.4, 22.533], [7.402, 1.396, 24.116], [9.811, 6.658, 20.935], [3.33, 1.307, 20.445], [8.692, 10.146, 24.483], [5.71, 3.232, 19.348], [7.097, 4.748, 18.806], [5.816, 10.322, 18.771], [3.409, 4.883, 22.554], [1.002, 10.143, 24.56], [4.818, 10.142, 23.024], [2.672, 1.82, 15.314], [2.154, 1.392, 24.134], [2.218, 7.749, 19.012], [0.689, 8.396, 22.738], [8.359, 1.406, 20.445], [6.254, 10.146, 24.546], [8.693, 6.649, 24.485], [9.848, 10.172, 20.921], [8.663, 8.393, 22.531], [7.215, 3.133, 20.739], [7.039, 1.676, 18.653], [5.932, 1.396, 22.731], [0.644, 6.5, 18.177], [3.012, 8.615, 17.155], [8.023, 10.572, 13.956], [5.908, 8.423, 15.841], [4.89, 1.574, 15.7], [1.747, 7.04, 16.608], [8.919, 8.485, 16.712], [3.128, 4.908, 14.784], [9.604, 10.553, 16.06], [5.298, 4.917, 14.118], [2.846, 3.023, 13.513], [2.523, 9.04, 15.195], [5.048, 2.527, 13.553], [4.647, 4.889, 18.776], [1.811, 6.48, 12.475], [5.171, 3.708, 16.112], [7.098, 1.354, 15.492], [8.218, 7.61, 10.948], [7.584, 4.994, 14.594], [8.223, 5.078, 16.822], [2.466, 6.976, 14.42], [9.644, 5.143, 18.838], [9.616, 1.112, 18.805], [3.44, 4.997, 16.959], [4.705, 7.324, 13.992], [1.631, 4.764, 18.132], [9.243, 3.207, 13.286], [10.16, 0.494, 13.435], [6.816, 3.975, 12.402], [10.458, 2.026, 12.032], [10.726, 3.194, 18.693], [1.19, 0.238, 15.166]]}, "notes_on_the_results": {"known_limit": "Where our DFT code holds a lanthanide's 4f shell in the core, it uses pslibrary's PAW files with an added f projector. That projector was set by agreement with VASP, so a repeat in VASP isn't wholly independent. "}, "run_times": ["melt and quench of 2 cells with the learned potential PET-MAD, 64 runs (174 atoms): 2,479 to 5,408 s each on 4 vCPUs (AMD EPYC, Intel Xeon).", "r²SCAN relaxation in our DFT code, 127 runs (174 atoms): 151 to 1,354 s each on 16 vCPUs (AMD EPYC, Intel Xeon).", "HSE06 single point in our DFT code, 4 runs (174 atoms): 646 to 1,273 s each on 16 vCPUs (AMD EPYC, Intel Xeon)."]}